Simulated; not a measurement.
{"formula": "As4S3", "space_group": "Pnma", "property": "relaxed structure and ground state", "method": {"name": "PBE0", "program": "dft", "in_general": "The crystal is relaxed with density functional theory in a plane-wave PAW code, using PBE0, a hybrid functional with a quarter of exact exchange, with spin. DFT starts from a learned potential's guess (PET-MAD or PET-OMat) where that lies near the starting structure, and from the starting structure too where the guess goes far. A few collinear magnetic orders are tried wherever a moment survives, and the relaxation keeps the starting symmetry unless such an order lowers it. All this is at 0 K, for perfectly ordered crystals, without zero-point energy, spin–orbit coupling, a Hubbard U or long-range dispersion forces. Here r²SCAN relaxes each crystal first and searches its magnetic orders. PBE0 then relaxes it again on a coarser k-mesh, and its energy is corrected to the usual mesh by the change that r²SCAN shows between the two. In HSE06, where we tested it, that leaves an error of about 2 meV per atom in an insulator, and up to 20 in a metal. Where both functionals give a crystal no moments and a gap of over 0.15 eV, and r²SCAN shows that the coarser mesh displaces its structure, that is corrected in the same way.", "caveats": ["PBE0 is meant for wide gaps. In our tests, those that it put under 5 eV were 0.5 eV too wide on average, though ZnO's and AgCl's were a little too narrow.", "Another known form has the same space group, so a measurement may be of that."]}, "caution": "Some of these results are doubtful; see the notes after them.", "values": {"volume_Å3_per_atom": 33.73, "density_g_per_cm3": 2.78, "formation_energy_eV_per_atom": -0.136, "band_gap_eV": 3.98, "least_direct_gap_eV": 3.98, "magnetic_order": "none"}, "structure": {"cell": {"a": 9.707, "b": 8.6, "c": 11.313}, "sites": [["As", "4c", 0.0037, 0.25, 0.0926], ["As", "4c", 0.1734, 0.25, 0.5396], ["As", "8d", 0.1618, 0.6058, 0.7827], ["S", "4c", 0.3984, 0.25, 0.5805], ["S", "8d", 0.1711, 0.0544, 0.4099]], "relaxed_in": "PBE0", "starting_structure": "a measured one from the Crystallography Open Database", "before_relaxation": {"space_group": "Pnma", "cell": {"a": 9.12, "b": 7.99, "c": 10.1}, "sites": [["As", "4c", 0.0188, 0.25, 0.0697], ["As", "4c", 0.1575, 0.25, 0.5587], ["As", "8d", 0.1466, 0.5966, 0.7838], ["S", "4c", 0.3921, 0.25, 0.617], ["S", "8d", 0.1674, 0.0402, 0.4149]]}}, "measured": ["Measured at an unlisted temperature: a = 9.120 Å, b = 7.990 Å and c = 10.100 Å (Journal of the Chemical Society A: Inorganic, Physical, Theoretical, page 1800, 1970; COD 9012835). The relaxed volume is 28.3% larger. In the measured cell, the relaxed fractional coordinates put the farthest atom 0.37 Å from its measured place."], "notes_on_the_results": {"notes": ["Relaxed As₄S₃: space group Pnma, 28 atoms in the primitive cell, 33.73 Å³ per atom, 2.78 g/cm³", "Neighbours: As1 has 1 S at 2.21 Å and 2 As at 2.47 Å. As2 has 3 S at 2.23 Å [AsS₃ trigonal pyramid]. As3 has 1 S at 2.21 Å and 2 As at 2.47 and 2.48 Å. S1 has 2 As at 2.21 and 2.23 Å (106° apart). S2 has 2 As at 2.21 and 2.23 Å (106° apart).", "The strongest bonds, judged by their lengths, form separate As₄S₃ groups, and the shortest contact between those is As–S at 3.92 Å.", "DFT ends in this structure both from the starting structure and from a learned potential's guess. Those two relaxations were in r²SCAN, from whose result PBE0 went on.", "Formation energy: −0.136 eV per atom, from grey As (space group R-3m) and orthorhombic S₈ (space group Fddd).", "Magnetism: no moments.", "r²SCAN had relaxed the crystal to 29.19 Å³ per atom.", "Band gap (PBE0): 3.98 eV, direct, at Γ. On this structure r²SCAN's gap is 2.67 eV, and direct. PBE0 is meant for wide gaps. In our tests, those that it put under 5 eV were 0.5 eV too wide on average, though ZnO's and AgCl's were a little too narrow."], "on_the_method": {"caveats": ["Its layers, chains or molecules are all but unbound in this functional, so its volume probably depends on where the relaxation stopped."]}}, "run_times": {"this_calculation": ["r²SCAN single point, 3 runs (28 atoms): from 11 s (3×3×3 k-mesh, spin-polarised) to 33 s (54 k-points) on 16 vCPUs, summing to 56 s.", "r²SCAN single point (28 atoms, 8 k-points): 16 s on 4 vCPUs (Intel Xeon).", "r²SCAN relaxation, 3 runs (28 atoms): from 13 s (12 k-points, 8 steps) to 17 s (54 k-points, 2 steps) on 16 vCPUs, summing to 47 s.", "PBE0 relaxation, 2 runs (28 atoms, 8 k-points): 39 s (2 steps) and 1.8 min (10 steps) on 32 vCPUs (AMD EPYC).", "r²SCAN single point with band energies (28 atoms, 12 k-points, bands at 47 k-points): 17 s on 16 vCPUs (AMD EPYC).", "r²SCAN single point with band energies (28 atoms, 12 k-points, bands at 4 k-points): 25 s on 4 vCPUs (Intel Xeon).", "PBE0 single point (28 atoms, 8 k-points): 20 s on 32 vCPUs (AMD EPYC).", "Together these used 2.1 vCPU-hours."]}}